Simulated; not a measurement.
{"series": "HfO2 with 2 Ce on cation sites, in a cell of 32 formula units, stress-free", "what_changes": "the dopants' arrangement", "about": "These values are gathered from the members' own records, and the series may have further members that aren't given here. A pair of members is compared in the methods that have both. The methods disagree on it if two put it in opposite orders, each by more than any stated margin, and it's otherwise too close to tell if one is within that margin. Signs are counted likewise. A percentage is null where the mean size is within the margin. Agreement between methods doesn't show that they're right.", "quantities": [{"quantity": "the monoclinic (P2₁/c) phase's energy over the polar phase's, in meV per formula unit", "methods_and_checks": ["DFT, from structures that the learned potential PET-MAD proposed. Each semilocal functional has its own relaxations, and any other method is a single point on those of r²SCAN+rVV10. The nearest checks against measurements follow, for r²SCAN+rVV10. The tetragonal phase's energy over the monoclinic's at 0 K, against the heats of that change in hot HfO2 and ZrO2: 28% too high on 2 values (mark 30%); the change is 98% off. This missed our marks. Whether the dopants with which one lab found a high remanent polarisation (Y, La, Sr, Ba, Nd, Sm and Er) favour polar over monoclinic HfO2, at 6.25%, more than those with a low one (Al, Ga, In, Mg, Co and Ni): 42 of 42 pairs go the right way. This met our marks. The order within either group wasn't tested. Which way HfO2's phases move with more Y, Sr, Ba, Mg or Ce, against experiment: 5 of 6 go the right way. This met our marks. The wrong one is Mg's."], "members": [{"member": "in quasi-random arrangement 1", "r²SCAN+rVV10": -27.7, "r²SCAN": -45.6, "PBEsol": -45.4, "LDA": -32.8, "HSE06": -56.1}, {"member": "in quasi-random arrangement 2", "r²SCAN+rVV10": -28.7, "r²SCAN": -46.5, "PBEsol": -46.2, "LDA": -33.7, "HSE06": -56.2}, {"member": "in quasi-random arrangement 3", "r²SCAN+rVV10": -28.0, "r²SCAN": -45.8, "PBEsol": -45.6, "LDA": -33.1, "HSE06": -56.1}, {"member": "filling adjacent cation planes in turn, normal to the polar phase's b axis", "r²SCAN+rVV10": -28.9, "r²SCAN": -46.2, "PBEsol": -46.2, "LDA": -33.9, "HSE06": -55.1}, {"member": "filling adjacent cation planes in turn, normal to the polar phase's c axis", "r²SCAN+rVV10": -26.7, "r²SCAN": -44.4, "PBEsol": -44.1, "LDA": -31.4, "HSE06": -53.9}], "agreement": {"margin": 2.0, "all methods": {"on_each_member's_sign": {"agree": 5, "disagree": 0}, "on_each_pair's_order": {"agree": 0, "disagree": 0, "too_close_to_tell": 10}}, "r²SCAN against r²SCAN+rVV10": {"on_each_member's_sign": {"agree": 5, "disagree": 0}, "on_each_pair's_order": {"agree": 0, "disagree": 0, "too_close_to_tell": 10}, "mean_difference": -17.7, "mean_absolute_difference_as_percent_of_the_mean_size": 63.2, "mean_absolute_difference_in_changes_between_members_as_percent_of_their_mean_size": null}, "PBEsol against r²SCAN+rVV10": {"on_each_member's_sign": {"agree": 5, "disagree": 0}, "on_each_pair's_order": {"agree": 1, "disagree": 0, "too_close_to_tell": 9}, "mean_difference": -17.5, "mean_absolute_difference_as_percent_of_the_mean_size": 62.5, "mean_absolute_difference_in_changes_between_members_as_percent_of_their_mean_size": null}, "LDA against r²SCAN+rVV10": {"on_each_member's_sign": {"agree": 5, "disagree": 0}, "on_each_pair's_order": {"agree": 1, "disagree": 0, "too_close_to_tell": 9}, "mean_difference": -4.98, "mean_absolute_difference_as_percent_of_the_mean_size": 17.8, "mean_absolute_difference_in_changes_between_members_as_percent_of_their_mean_size": null}, "HSE06 against r²SCAN+rVV10": {"on_each_member's_sign": {"agree": 5, "disagree": 0}, "on_each_pair's_order": {"agree": 0, "disagree": 0, "too_close_to_tell": 10}, "mean_difference": -27.5, "mean_absolute_difference_as_percent_of_the_mean_size": 98.1, "mean_absolute_difference_in_changes_between_members_as_percent_of_their_mean_size": null}}}, {"quantity": "the tetragonal (P4₂/nmc) phase's energy over the polar phase's, in meV per formula unit", "methods_and_checks": ["DFT, from structures that the learned potential PET-MAD proposed. Each semilocal functional has its own relaxations, and any other method is a single point on those of r²SCAN+rVV10. The nearest checks against measurements follow, for r²SCAN+rVV10. The tetragonal phase's energy over the monoclinic's at 0 K, against the heats of that change in hot HfO2 and ZrO2: 28% too high on 2 values (mark 30%); the change is 98% off. This missed our marks. Whether the dopants with which one lab found a high remanent polarisation (Y, La, Sr, Ba, Nd, Sm and Er) favour polar over monoclinic HfO2, at 6.25%, more than those with a low one (Al, Ga, In, Mg, Co and Ni): 42 of 42 pairs go the right way. This met our marks. The order within either group wasn't tested. Which way HfO2's phases move with more Y, Sr, Ba, Mg or Ce, against experiment: 5 of 6 go the right way. This met our marks. The wrong one is Mg's."], "members": [{"member": "in quasi-random arrangement 1", "r²SCAN+rVV10": 67.2, "r²SCAN": 69.7, "PBEsol": 60.2, "LDA": 50.8, "HSE06": 64.2}, {"member": "in quasi-random arrangement 2", "r²SCAN+rVV10": 70.6, "r²SCAN": 72.9, "PBEsol": 63.3, "LDA": 54.4, "HSE06": 66.7}, {"member": "in quasi-random arrangement 3", "r²SCAN+rVV10": 66.7, "r²SCAN": 69.2, "PBEsol": 59.8, "LDA": 50.4, "HSE06": 63.8}, {"member": "filling adjacent cation planes in turn, normal to the polar phase's b axis", "r²SCAN+rVV10": 69.5, "r²SCAN": 71.8, "PBEsol": 62.1, "LDA": 53.1, "HSE06": 65.6}, {"member": "filling adjacent cation planes in turn, normal to the polar phase's c axis", "r²SCAN+rVV10": 64.2, "r²SCAN": 66.6, "PBEsol": 57.6, "LDA": 48.4, "HSE06": 61.8}], "agreement": {"margin": 2.0, "all methods": {"on_each_member's_sign": {"agree": 5, "disagree": 0}, "on_each_pair's_order": {"agree": 5, "disagree": 0, "too_close_to_tell": 5}}, "r²SCAN against r²SCAN+rVV10": {"on_each_member's_sign": {"agree": 5, "disagree": 0}, "on_each_pair's_order": {"agree": 8, "disagree": 0, "too_close_to_tell": 2}, "mean_difference": 2.4, "mean_absolute_difference_as_percent_of_the_mean_size": 3.5, "mean_absolute_difference_in_changes_between_members_as_percent_of_their_mean_size": 3.8}, "PBEsol against r²SCAN+rVV10": {"on_each_member's_sign": {"agree": 5, "disagree": 0}, "on_each_pair's_order": {"agree": 7, "disagree": 0, "too_close_to_tell": 3}, "mean_difference": -7.04, "mean_absolute_difference_as_percent_of_the_mean_size": 10.4, "mean_absolute_difference_in_changes_between_members_as_percent_of_their_mean_size": 12.8}, "LDA against r²SCAN+rVV10": {"on_each_member's_sign": {"agree": 5, "disagree": 0}, "on_each_pair's_order": {"agree": 7, "disagree": 0, "too_close_to_tell": 3}, "mean_difference": -16.2, "mean_absolute_difference_as_percent_of_the_mean_size": 24.0, "mean_absolute_difference_in_changes_between_members_as_percent_of_their_mean_size": 9.0}, "HSE06 against r²SCAN+rVV10": {"on_each_member's_sign": {"agree": 5, "disagree": 0}, "on_each_pair's_order": {"agree": 5, "disagree": 0, "too_close_to_tell": 5}, "mean_difference": -3.22, "mean_absolute_difference_as_percent_of_the_mean_size": 4.8, "mean_absolute_difference_in_changes_between_members_as_percent_of_their_mean_size": 25.6}}}, {"quantity": "the polar phase's gap, in eV", "methods_and_checks": ["DFT, from structures that the learned potential PET-MAD proposed. Each semilocal functional has its own relaxations, and any other method is a single point on those of r²SCAN+rVV10. The gap counts a defect's level. The nearest checks against measurements follow. The HSE06 gap, against a film of Hf0.5Zr0.5O2: 6% too high on 1 value (mark 10%). This met our marks."], "members": [{"member": "in quasi-random arrangement 1", "r²SCAN+rVV10": 2.39, "r²SCAN": 2.34, "PBEsol": 2.1, "LDA": 2.16, "HSE06": 4.02}, {"member": "in quasi-random arrangement 2", "r²SCAN+rVV10": 2.36, "r²SCAN": 2.31, "PBEsol": 2.06, "LDA": 2.12, "HSE06": 3.96}, {"member": "in quasi-random arrangement 3", "r²SCAN+rVV10": 2.39, "r²SCAN": 2.34, "PBEsol": 2.1, "LDA": 2.17, "HSE06": 4.02}, {"member": "filling adjacent cation planes in turn, normal to the polar phase's b axis", "r²SCAN+rVV10": 2.42, "r²SCAN": 2.37, "PBEsol": 2.13, "LDA": 2.19, "HSE06": 4.04}, {"member": "filling adjacent cation planes in turn, normal to the polar phase's c axis", "r²SCAN+rVV10": 2.4, "r²SCAN": 2.35, "PBEsol": 2.11, "LDA": 2.17, "HSE06": 4.02}], "agreement": {"margin": 0.03, "all methods": {"on_each_member's_sign": {"agree": 5, "disagree": 0}, "on_each_pair's_order": {"agree": 2, "disagree": 0, "too_close_to_tell": 8}}, "r²SCAN against r²SCAN+rVV10": {"on_each_member's_sign": {"agree": 5, "disagree": 0}, "on_each_pair's_order": {"agree": 2, "disagree": 0, "too_close_to_tell": 8}, "mean_difference": -0.05, "mean_absolute_difference_as_percent_of_the_mean_size": 2.1, "mean_absolute_difference_in_changes_between_members_as_percent_of_their_mean_size": null}, "PBEsol against r²SCAN+rVV10": {"on_each_member's_sign": {"agree": 5, "disagree": 0}, "on_each_pair's_order": {"agree": 2, "disagree": 0, "too_close_to_tell": 8}, "mean_difference": -0.292, "mean_absolute_difference_as_percent_of_the_mean_size": 12.2, "mean_absolute_difference_in_changes_between_members_as_percent_of_their_mean_size": null}, "LDA against r²SCAN+rVV10": {"on_each_member's_sign": {"agree": 5, "disagree": 0}, "on_each_pair's_order": {"agree": 2, "disagree": 0, "too_close_to_tell": 8}, "mean_difference": -0.23, "mean_absolute_difference_as_percent_of_the_mean_size": 9.6, "mean_absolute_difference_in_changes_between_members_as_percent_of_their_mean_size": null}, "HSE06 against r²SCAN+rVV10": {"on_each_member's_sign": {"agree": 5, "disagree": 0}, "on_each_pair's_order": {"agree": 2, "disagree": 0, "too_close_to_tell": 8}, "mean_difference": 1.62, "mean_absolute_difference_as_percent_of_the_mean_size": 67.7, "mean_absolute_difference_in_changes_between_members_as_percent_of_their_mean_size": null}}}, {"quantity": "the barrier to uniform reversal by the tetragonal structure, in meV per formula unit", "methods_and_checks": ["DFT, from structures that the learned potential PET-MAD proposed. Each semilocal functional has its own relaxations, and any other method is a single point on those of r²SCAN+rVV10. A barrier is its top over the starting state, so it leaves out the larger climb from any lower structure on the way. Barriers have no measured values. The nearest checks against measurements follow, for r²SCAN+rVV10. The steepest slope of a uniform reversal's energy against its polarisation, on the route where it's least, against the coercive fields along c of (111) HfO2 films with Ce, Y or Zr: 7.7 times as large on 5 values (mark 50%). This missed our marks. Films switch by nuclei and moving walls."], "members": [{"member": "in quasi-random arrangement 1", "r²SCAN+rVV10": 72.3, "r²SCAN": 72.1, "PBEsol": 65.7, "LDA": 63.3, "HSE06": 67.4}, {"member": "in quasi-random arrangement 2", "r²SCAN+rVV10": 74.3, "r²SCAN": 74.3, "LDA": 64.7, "HSE06": 69.2}, {"member": "in quasi-random arrangement 3", "r²SCAN+rVV10": 71.3, "r²SCAN": 71.1, "PBEsol": 64.8, "LDA": 62.1, "HSE06": 66.6}, {"member": "filling adjacent cation planes in turn, normal to the polar phase's b axis", "r²SCAN+rVV10": 74.4, "r²SCAN": 73.9, "PBEsol": 67.4, "LDA": 65.5, "HSE06": 68.6}, {"member": "filling adjacent cation planes in turn, normal to the polar phase's c axis", "r²SCAN+rVV10": 68.4, "r²SCAN": 68.3, "PBEsol": 62.3, "LDA": 59.2}]}, {"quantity": "the barrier to uniform reversal across the cation planes, in meV per formula unit", "methods_and_checks": ["DFT, from structures that the learned potential PET-MAD proposed. Each semilocal functional has its own relaxations, and any other method is a single point on those of r²SCAN+rVV10. A barrier is its top over the starting state, so it leaves out the larger climb from any lower structure on the way. Barriers have no measured values. The nearest checks against measurements follow, for r²SCAN+rVV10. The steepest slope of a uniform reversal's energy against its polarisation, on the route where it's least, against the coercive fields along c of (111) HfO2 films with Ce, Y or Zr: 7.7 times as large on 5 values (mark 50%). This missed our marks. Films switch by nuclei and moving walls."], "members": [{"member": "in quasi-random arrangement 1", "r²SCAN+rVV10": 163.9, "r²SCAN": 177.3, "PBEsol": 164.2, "LDA": 159.0, "HSE06": 194.2}, {"member": "in quasi-random arrangement 2", "r²SCAN+rVV10": 164.0, "r²SCAN": 177.4, "PBEsol": 166.8, "LDA": 163.7, "HSE06": 194.9}, {"member": "in quasi-random arrangement 3", "r²SCAN+rVV10": 163.7, "r²SCAN": 177.1, "PBEsol": 166.7, "LDA": 163.6, "HSE06": 194.7}, {"member": "filling adjacent cation planes in turn, normal to the polar phase's b axis", "r²SCAN+rVV10": 168.3, "r²SCAN": 182.1, "PBEsol": 171.2, "LDA": 167.8, "HSE06": 199.2}, {"member": "filling adjacent cation planes in turn, normal to the polar phase's c axis", "r²SCAN+rVV10": 161.7, "r²SCAN": 175.4, "PBEsol": 164.8, "LDA": 161.2, "HSE06": 193.5}], "agreement": {"margin": 2.0, "all methods": {"on_each_member's_sign": {"agree": 5, "disagree": 0}, "on_each_pair's_order": {"agree": 4, "disagree": 1, "too_close_to_tell": 5}}, "r²SCAN against r²SCAN+rVV10": {"on_each_member's_sign": {"agree": 5, "disagree": 0}, "on_each_pair's_order": {"agree": 4, "disagree": 0, "too_close_to_tell": 6}, "mean_difference": 13.5, "mean_absolute_difference_as_percent_of_the_mean_size": 8.2, "mean_absolute_difference_in_changes_between_members_as_percent_of_their_mean_size": 8.1}, "PBEsol against r²SCAN+rVV10": {"on_each_member's_sign": {"agree": 5, "disagree": 0}, "on_each_pair's_order": {"agree": 4, "disagree": 0, "too_close_to_tell": 6}, "mean_difference": 2.42, "mean_absolute_difference_as_percent_of_the_mean_size": 1.5, "mean_absolute_difference_in_changes_between_members_as_percent_of_their_mean_size": 43.0}, "LDA against r²SCAN+rVV10": {"on_each_member's_sign": {"agree": 5, "disagree": 0}, "on_each_pair's_order": {"agree": 5, "disagree": 1, "too_close_to_tell": 4}, "mean_difference": -1.26, "mean_absolute_difference_as_percent_of_the_mean_size": 0.8}, "HSE06 against r²SCAN+rVV10": {"on_each_member's_sign": {"agree": 5, "disagree": 0}, "on_each_pair's_order": {"agree": 4, "disagree": 0, "too_close_to_tell": 6}, "mean_difference": 31.0, "mean_absolute_difference_as_percent_of_the_mean_size": 18.9, "mean_absolute_difference_in_changes_between_members_as_percent_of_their_mean_size": 23.0}}}, {"quantity": "the barrier on the lowest free path found, in meV per formula unit", "methods_and_checks": ["DFT, from structures that the learned potential PET-MAD proposed. Each semilocal functional has its own relaxations, and any other method is a single point on those of r²SCAN+rVV10. A barrier is its top over the starting state, so it leaves out the larger climb from any lower structure on the way. On a free path the rows of atoms needn't reverse in step, so its barrier depends on the cell's size. The main method is r²SCAN+rVV10. The other methods have only the saddle that is highest in the main one. Barriers have no measured values. The nearest checks against measurements follow, for r²SCAN+rVV10. The steepest slope of a uniform reversal's energy against its polarisation, on the route where it's least, against the coercive fields along c of (111) HfO2 films with Ce, Y or Zr: 7.7 times as large on 5 values (mark 50%). This missed our marks. Films switch by nuclei and moving walls."], "members": [{"member": "in quasi-random arrangement 1", "r²SCAN+rVV10": 56.9, "r²SCAN": 61.6, "PBEsol": 56.6, "LDA": 55.7}, {"member": "in quasi-random arrangement 2", "r²SCAN+rVV10": 53.9, "r²SCAN": 58.5, "PBEsol": 53.5, "LDA": 52.4}, {"member": "in quasi-random arrangement 3", "r²SCAN+rVV10": 52.7, "r²SCAN": 57.8, "PBEsol": 52.7, "LDA": 51.4}, {"member": "filling adjacent cation planes in turn, normal to the polar phase's b axis", "r²SCAN+rVV10": 61.6, "r²SCAN": 65.0, "PBEsol": 59.9, "LDA": 60.5}, {"member": "filling adjacent cation planes in turn, normal to the polar phase's c axis", "r²SCAN+rVV10": 63.3, "PBEsol": 61.9, "LDA": 62.4}]}, {"quantity": "the polarisation that reverses by the tetragonal structure, in μC/cm²", "methods_and_checks": ["DFT, from structures that the learned potential PET-MAD proposed. Each semilocal functional has its own relaxations, and any other method is a single point on those of r²SCAN+rVV10. The nearest checks against measurements follow, for r²SCAN+rVV10. The polarisation by the tetragonal route, against spontaneous ones inferred from Y-doped HfO2 films: 12% off on 3 values (mark 20%). This met our marks. That polarisation, against √3 times the remanent one of (111) HfO2 films with Ce, Y or Zr: 2.1 times as large on 5 values (mark 20%); the changes are 46% off; 2 of 2 go the right way. This missed our marks. A remanent value counts only the part of a film that is polar and switches."], "members": [{"member": "in quasi-random arrangement 1", "r²SCAN+rVV10": 51.7, "r²SCAN": 49.7, "PBEsol": 51.8, "LDA": 54.1}, {"member": "in quasi-random arrangement 2", "r²SCAN+rVV10": 51.8, "r²SCAN": 49.7, "PBEsol": 51.8, "LDA": 54.1}, {"member": "in quasi-random arrangement 3", "r²SCAN+rVV10": 51.7, "r²SCAN": 49.6, "PBEsol": 51.8, "LDA": 54.1}, {"member": "filling adjacent cation planes in turn, normal to the polar phase's b axis", "r²SCAN+rVV10": 52.0, "r²SCAN": 49.9, "PBEsol": 52.0, "LDA": 54.4}, {"member": "filling adjacent cation planes in turn, normal to the polar phase's c axis", "r²SCAN+rVV10": 51.7, "r²SCAN": 49.6, "PBEsol": 51.7, "LDA": 54.1}], "agreement": {"margin": 0.3, "all methods": {"on_each_member's_sign": {"agree": 5, "disagree": 0}, "on_each_pair's_order": {"agree": 0, "disagree": 0, "too_close_to_tell": 10}}, "r²SCAN against r²SCAN+rVV10": {"on_each_member's_sign": {"agree": 5, "disagree": 0}, "on_each_pair's_order": {"agree": 0, "disagree": 0, "too_close_to_tell": 10}, "mean_difference": -2.08, "mean_absolute_difference_as_percent_of_the_mean_size": 4.0, "mean_absolute_difference_in_changes_between_members_as_percent_of_their_mean_size": null}, "PBEsol against r²SCAN+rVV10": {"on_each_member's_sign": {"agree": 5, "disagree": 0}, "on_each_pair's_order": {"agree": 0, "disagree": 0, "too_close_to_tell": 10}, "mean_difference": 0.04, "mean_absolute_difference_as_percent_of_the_mean_size": 0.1, "mean_absolute_difference_in_changes_between_members_as_percent_of_their_mean_size": null}, "LDA against r²SCAN+rVV10": {"on_each_member's_sign": {"agree": 5, "disagree": 0}, "on_each_pair's_order": {"agree": 0, "disagree": 0, "too_close_to_tell": 10}, "mean_difference": 2.38, "mean_absolute_difference_as_percent_of_the_mean_size": 4.6, "mean_absolute_difference_in_changes_between_members_as_percent_of_their_mean_size": null}}}, {"quantity": "the polarisation that reverses across the cation planes, in μC/cm²", "methods_and_checks": ["DFT, from structures that the learned potential PET-MAD proposed. Each semilocal functional has its own relaxations, and any other method is a single point on those of r²SCAN+rVV10. The nearest checks against measurements follow, for r²SCAN+rVV10. The polarisation by the tetragonal route, against spontaneous ones inferred from Y-doped HfO2 films: 12% off on 3 values (mark 20%). This met our marks. That polarisation, against √3 times the remanent one of (111) HfO2 films with Ce, Y or Zr: 2.1 times as large on 5 values (mark 20%); the changes are 46% off; 2 of 2 go the right way. This missed our marks. A remanent value counts only the part of a film that is polar and switches."], "members": [{"member": "in quasi-random arrangement 1", "r²SCAN+rVV10": 69.2, "r²SCAN": 70.6, "PBEsol": 69.3, "LDA": 69.0}, {"member": "in quasi-random arrangement 2", "r²SCAN+rVV10": 69.1, "r²SCAN": 70.6, "PBEsol": 69.2, "LDA": 69.0}, {"member": "in quasi-random arrangement 3", "r²SCAN+rVV10": 69.2, "r²SCAN": 70.6, "PBEsol": 69.2, "LDA": 69.0}, {"member": "filling adjacent cation planes in turn, normal to the polar phase's b axis", "r²SCAN+rVV10": 68.9, "r²SCAN": 70.4, "PBEsol": 69.0, "LDA": 68.6}, {"member": "filling adjacent cation planes in turn, normal to the polar phase's c axis", "r²SCAN+rVV10": 69.2, "r²SCAN": 70.6, "PBEsol": 69.2, "LDA": 68.9}], "agreement": {"margin": 0.3, "all methods": {"on_each_member's_sign": {"agree": 5, "disagree": 0}, "on_each_pair's_order": {"agree": 0, "disagree": 0, "too_close_to_tell": 10}}, "r²SCAN against r²SCAN+rVV10": {"on_each_member's_sign": {"agree": 5, "disagree": 0}, "on_each_pair's_order": {"agree": 0, "disagree": 0, "too_close_to_tell": 10}, "mean_difference": 1.44, "mean_absolute_difference_as_percent_of_the_mean_size": 2.1, "mean_absolute_difference_in_changes_between_members_as_percent_of_their_mean_size": null}, "PBEsol against r²SCAN+rVV10": {"on_each_member's_sign": {"agree": 5, "disagree": 0}, "on_each_pair's_order": {"agree": 0, "disagree": 0, "too_close_to_tell": 10}, "mean_difference": 0.06, "mean_absolute_difference_as_percent_of_the_mean_size": 0.1, "mean_absolute_difference_in_changes_between_members_as_percent_of_their_mean_size": null}, "LDA against r²SCAN+rVV10": {"on_each_member's_sign": {"agree": 5, "disagree": 0}, "on_each_pair's_order": {"agree": 0, "disagree": 0, "too_close_to_tell": 10}, "mean_difference": -0.22, "mean_absolute_difference_as_percent_of_the_mean_size": 0.3, "mean_absolute_difference_in_changes_between_members_as_percent_of_their_mean_size": null}}}]}